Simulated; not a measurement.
{"formula": "NaCrSe2", "space_group": "R-3m", "property": "Bader charges", "method": {"name": "r²SCAN, with Bader's analysis of the density", "program": "our DFT code", "known_error": "In our tests on over 100 crystals, our DFT code's and VASP's mean charges of an element differed by 0.01 e in the median, and by about 0.3 e at most, in perchlorates, where our DFT code's match a calculation with all the electrons."}, "notes": ["A Bader charge is not an oxidation state: in a salt it's usually smaller, and in an alloy it also counts how the atoms share the space.", "Our own script averages the atoms' charges, and gives any maximum of the density on a bond between two like atoms of a non-metal or metalloid to those atoms.", "The remaining notes are on the crystal's structure and ground state.", "r²SCAN can choose the wrong magnetic order, or give one to a crystal that really has none."], "caution": "The crystal's structure or ground state is in some doubt; see the notes after the results.", "values": {"mean_charges_e": {"Na": 0.85, "Cr": 1.29, "Se": -1.07}, "mean_basin_volumes_Å3": {"Na": 9.4, "Cr": 10.9, "Se": 31.3}}, "structure": {"cell": {"a": 3.762, "c": 20.287}, "sites": [["Na", "3a", 0, 0, 0], ["Cr", "3b", 0, 0, 0.5], ["Se", "6c", 0, 0, 0.2342]], "relaxed_in": "r²SCAN", "starting_structure": "a measured one from the Crystallography Open Database"}, "ground_state": {"method": "r²SCAN", "program": "our DFT code", "energy_above_hull_meV_per_atom": 0, "magnetic_order": "ferromagnetic", "kind_of_order_is_decided_in_this_method": false}, "notes_on_the_results": {"notes": ["The remaining notes are on the crystal's structure and ground state.", "The magnetic order is undecided, since the lowest states are too close to rank with confidence.", "The gap depends on the order: in r²SCAN and on the same k-points, another state, with opposed spins and no net moment, has a gap that is 0.25 eV wider.", "Without a U, the gap in r²SCAN of a compound with moments on an open d shell can be several times too narrow."]}, "run_times": {"this_property": ["Our DFT code, r²SCAN single point with Bader charges (4 atoms, 512 k-points, spin-polarised): 14 s on 4 vCPUs (AMD EPYC)."]}}